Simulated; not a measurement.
{"material": "amorphous SiO₂/largely crystalline HfO₂ with an oxide layer of 75% B and 25% In", "family": "dipole layers between amorphous silica and largely crystalline hafnia", "design": {"dopant": "B", "codopant": "In", "share": 25}, "added_cations_1e14_per_cm2": {"B": 5.44, "In": 1.81}, "method": "Learned potentials made this structure. NEP89 quenched the two films, and PET-MAD relaxed them, and then, with every mass set to 25 u, melted the middle of the stack at 5000 K, held it at 3200 K for 4.5 ps, cooled it to 1400 K in 9 ps and then to 100 K, and relaxed it. r²SCAN at 500 eV (PAW, Γ point, dipole correction) then relaxed it for up to 12 steps, towards 0.12 eV/Å. Atoms tagged 0 stayed where the potentials put them, and those tagged 2 moved as one body. The undoped stacks' and crystalline oxides' values were calculated beforehand in the DFT code, with the same PAW files. A threshold shift is the vacuum step of a blank, which is the same stack with a layer of HfO₂, less this stack's.", "check_against_measurements": "This method missed its check: for six elements, differences between mean shifts were 0.32 V off, where 0.25 was allowed and predicting no change gives 0.44. That supports a large change's direction, and not its size. The other quantities are unchecked. No measured shift was compared for B. No measured shift was compared for In.", "limits": "There is no silicon channel, gate metal or fixed charge, and the layer was put at the interface by hand. The potentials have no explicit long-range electrostatics. PET-MAD's energies favour large dipoles more than r²SCAN's do, so it probably exaggerates differences between layers. The slab's free faces can set its gap. The melt's height is fixed by an assumed volume for each oxide, which the added thickness mostly repeats.", "note": "This is one small glass. Its step scatters from glass to glass by 0.6 to 1.2 V, depending on the layer, so only the mean of many is a prediction. A state's shares are as the DFT code divides it among the atoms, and another division would give other shares.", "zero_of_the_shifts": "The blank only adds HfO₂ to HfO₂, which should shift nothing, yet its vacuum step lies 0.26 ± 0.05 V from that of the stack with no layer, for an unknown cause. So the zero of these shifts is unsure by about that much, and those from the blank were mostly more negative than the measured ones. This layer's mean shift is negative from the blank and positive from the stack with no layer, so the calculation doesn't show which way it moves a threshold.", "threshold_shift_of_all_cells_V": {"mean": -0.153, "standard_error": 0.076, "cells": 126, "mean_from_the_stack_with_no_layer": 0.111}, "r2SCAN": {"vacuum_step_hafnia_less_silica_eV": -1.79, "slab_gap_eV": 3.917, "highest_filled_state_shares": {"O": 0.93, "Si": 0.0, "Hf": 0.03, "In": 0.01, "B": 0.03}, "lowest_empty_state_shares": {"O": 0.4, "Si": 0.0, "Hf": 0.6, "In": 0.0, "B": 0.0}, "threshold_shift_V": 0.814, "largest_force_left_eV_per_angstrom": 0.091, "dopants": {"B": {"effective_coordination_number": 2.95, "oxygen_bond_angstrom": 1.371, "share_of_its_oxygens_on_Si": 0.13, "share_of_its_oxygens_on_Hf": 0.47}, "In": {"effective_coordination_number": 4.92, "oxygen_bond_angstrom": 2.14, "share_of_its_oxygens_on_Si": 0.0, "share_of_its_oxygens_on_Hf": 0.67}}, "Si_O_Si_bridges": 47, "oxygens_on_one_Si": 2, "O_O_bonds": 0}, "structure_from_the_learned_potentials": {"cell_angstrom": [10.5, 10.5, 29.0], "elements": "O O O O O O Si O Si Si Si O O O O O Si Si Si O O O O O O Si Si Si O O O Si O O O O Si O O O O Si O O O O Si Si O O Si Si O O Si O O O O O Si Si Si Si O O O Si O O O Si O O Hf O O Hf O Hf O O O Hf O Hf O O O O Hf O Hf Hf Hf Hf O O O O O O Hf O O O Hf O Hf O O O O Hf O O Hf Hf O O O Hf O O Hf O Hf O O O Hf Hf O O O Hf Hf O O O O Hf O O O O O O In O O O B O O O B O In B B B O B", "tags": "10111001101101000101001001100010000101111001000010001111001111100101010121112212222122111221211121121122211112112222121221122112211122122111222111111111111111111111", "positions_angstrom": [[7.759, 2.64, 9.831], [5.072, 6.774, 6.544], [5.791, 5.818, 9.789], [7.988, 4.415, 11.769], [1.133, 8.175, 12.02], [7.881, 7.636, 6.207], [1.552, 8.604, 6.549], [5.746, 8.459, 10.639], [4.245, 5.366, 9.857], [4.148, 9.952, 6.382], [8.292, 0.153, 11.72], [3.708, 6.34, 11.102], [2.979, 3.093, 6.451], [3.615, 2.018, 12.454], [3.766, 5.393, 8.274], [9.77, 1.144, 8.639], [4.413, 2.364, 6.683], [5.773, 8.998, 12.164], [8.202, 1.289, 9.042], [4.03, 3.859, 10.444], [1.189, 4.68, 8.033], [5.832, 3.13, 6.375], [1.888, 0.119, 12.186], [2.469, 7.542, 7.414], [9.342, 5.638, 5.486], [0.853, 6.631, 11.645], [3.436, 0.497, 11.919], [9.357, 4.074, 5.932], [6.7, 7.83, 8.398], [0.802, 9.751, 7.413], [1.11, 6.482, 10.029], [0.252, 5.694, 8.894], [4.373, 0.968, 5.834], [9.897, 6.681, 7.894], [2.63, 5.498, 5.951], [7.933, 6.886, 10.565], [3.447, 0.871, 8.836], [8.319, 1.718, 12.169], [0.716, 9.813, 9.958], [5.986, 2.804, 11.862], [9.859, 6.224, 12.064], [7.42, 2.819, 6.655], [1.883, 1.278, 8.653], [1.279, 9.917, 15.218], [0.444, 3.66, 5.844], [4.423, 2.023, 8.271], [1.805, 4.212, 6.576], [0.62, 0.262, 8.652], [7.107, 9.868, 12.468], [3.784, 10.035, 7.974], [9.432, 7.019, 6.353], [6.34, 7.835, 6.821], [4.467, 9.905, 12.541], [9.617, 4.936, 9.786], [6.528, 7.261, 9.879], [1.768, 5.648, 12.56], [8.34, 2.939, 5.246], [7.462, 1.465, 7.588], [5.824, 7.643, 13.015], [3.789, 0.538, 10.352], [4.461, 3.286, 11.923], [8.795, 5.595, 11.032], [3.374, 5.876, 12.653], [3.541, 6.37, 6.999], [8.438, 3.956, 7.33], [7.934, 0.079, 10.099], [2.795, 9.296, 5.677], [7.526, 2.917, 11.413], [5.598, 9.187, 6.257], [9.74, 10.031, 12.057], [0.24, 7.899, 5.81], [0.731, 9.671, 11.563], [7.759, 3.049, 21.735], [2.029, 9.672, 18.749], [0.194, 6.4, 19.566], [9.44, 9.934, 14.887], [7.758, 10.05, 21.736], [3.92, 1.296, 22.233], [6.721, 4.914, 19.264], [1.255, 6.545, 23.328], [7.802, 1.298, 23.693], [10.287, 6.547, 21.934], [10.286, 3.046, 21.936], [5.679, 3.037, 19.694], [2.549, 4.795, 23.704], [1.255, 3.045, 23.328], [10.374, 5.124, 15.721], [3.293, 7.792, 16.103], [4.311, 1.237, 20.136], [7.802, 4.797, 23.691], [6.509, 3.044, 23.322], [9.902, 8.307, 20.117], [9.172, 4.796, 22.22], [0.352, 3.079, 19.633], [3.106, 4.717, 18.361], [5.749, 10.089, 19.737], [0.109, 1.295, 23.748], [9.6, 4.763, 20.105], [4.298, 8.276, 20.089], [5.363, 1.294, 23.754], [6.767, 1.402, 19.855], [2.384, 4.792, 16.439], [1.255, 10.044, 23.328], [0.108, 4.796, 23.75], [2.509, 6.548, 21.747], [4.328, 4.76, 20.182], [0.708, 3.432, 16.387], [4.306, 3.004, 18.241], [3.052, 1.182, 18.418], [10.285, 10.045, 21.937], [8.096, 0.68, 16.341], [9.514, 1.383, 20.088], [5.033, 10.045, 21.941], [6.509, 6.544, 23.322], [2.55, 1.298, 23.705], [5.362, 8.294, 23.753], [3.384, 8.299, 18.157], [9.172, 1.296, 22.221], [8.151, 8.709, 16.44], [2.507, 3.05, 21.745], [7.76, 6.549, 21.735], [5.587, 6.515, 19.827], [1.545, 1.396, 19.852], [2.55, 8.297, 23.702], [3.922, 8.295, 22.231], [7.237, 10.118, 18.448], [8.497, 8.546, 18.423], [5.362, 4.795, 23.753], [7.801, 8.296, 23.69], [4.509, 10.061, 18.149], [0.441, 10.219, 19.826], [8.264, 1.358, 18.234], [0.108, 8.294, 23.75], [5.033, 3.045, 21.941], [9.542, 6.814, 17.999], [6.509, 10.044, 23.323], [9.173, 8.295, 22.22], [7.108, 3.079, 18.022], [2.614, 0.83, 16.513], [1.772, 6.944, 18.246], [5.034, 6.544, 21.939], [3.92, 4.795, 22.232], [2.507, 10.051, 21.746], [1.542, 4.813, 19.635], [7.581, 6.73, 14.265], [3.451, 6.843, 13.973], [0.058, 7.871, 15.258], [0.885, 1.839, 15.258], [8.756, 6.475, 15.87], [6.857, 8.012, 19.546], [7.502, 5.263, 16.997], [1.831, 2.968, 18.046], [7.218, 4.474, 17.993], [5.452, 7.273, 15.281], [9.779, 10.16, 18.236], [4.213, 4.523, 12.957], [4.115, 7.32, 15.098], [4.414, 6.428, 18.216], [1.467, 6.609, 16.006], [6.352, 7.195, 14.211], [0.096, 9.242, 15.096], [8.494, 9.969, 15.883], [9.86, 2.845, 17.85], [1.582, 0.709, 15.637]]}, "structure_after_r2SCAN": {"cell_angstrom": [10.5, 10.5, 29.0], "elements": "O O O O O O Si O Si Si Si O O O O O Si Si Si O O O O O O Si Si Si O O O Si O O O O Si O O O O Si O O O O Si Si O O Si Si O O Si O O O O O Si Si Si Si O O O Si O O O Si O O Hf O O Hf O Hf O O O Hf O Hf O O O O Hf O Hf Hf Hf Hf O O O O O O Hf O O O Hf O Hf O O O O Hf O O Hf Hf O O O Hf O O Hf O Hf O O O Hf Hf O O O Hf Hf O O O O Hf O O O O O O In O O O B O O O B O In B B B O B", "tags": "10111001101101000101001001100010000101111001000010001111001111100101010121112212222122111221211121121122211112112222121221122112211122122111222111111111111111111111", "positions_angstrom": [[7.77, 2.642, 9.826], [5.072, 6.774, 6.544], [5.819, 5.789, 9.769], [7.988, 4.407, 11.761], [1.119, 8.166, 12.02], [7.881, 7.636, 6.207], [1.552, 8.604, 6.549], [5.771, 8.405, 10.683], [4.274, 5.336, 9.838], [4.148, 9.952, 6.382], [8.304, 0.156, 11.718], [3.735, 6.31, 11.073], [2.979, 3.093, 6.451], [3.628, 1.983, 12.444], [3.766, 5.393, 8.274], [9.77, 1.144, 8.639], [4.413, 2.364, 6.683], [5.802, 8.979, 12.197], [8.202, 1.289, 9.042], [4.054, 3.827, 10.418], [1.189, 4.68, 8.033], [5.832, 3.13, 6.375], [1.901, 0.098, 12.183], [2.469, 7.542, 7.414], [9.342, 5.638, 5.486], [0.849, 6.628, 11.631], [3.449, 0.463, 11.912], [9.357, 4.074, 5.932], [6.7, 7.83, 8.398], [0.802, 9.751, 7.413], [1.105, 6.495, 10.018], [0.252, 5.694, 8.894], [4.373, 0.968, 5.834], [9.897, 6.681, 7.894], [2.63, 5.498, 5.951], [7.958, 6.872, 10.548], [3.447, 0.871, 8.836], [8.344, 1.723, 12.165], [0.723, 9.812, 9.956], [5.996, 2.768, 11.84], [9.866, 6.201, 12.062], [7.42, 2.819, 6.655], [1.883, 1.278, 8.653], [1.278, 9.504, 15.173], [0.444, 3.66, 5.844], [4.423, 2.023, 8.271], [1.805, 4.212, 6.576], [0.62, 0.262, 8.652], [7.117, 9.882, 12.471], [3.784, 10.035, 7.974], [9.432, 7.019, 6.353], [6.34, 7.835, 6.821], [4.475, 9.869, 12.531], [9.632, 4.919, 9.786], [6.545, 7.238, 9.875], [1.776, 5.623, 12.505], [8.34, 2.939, 5.246], [7.462, 1.465, 7.588], [5.887, 7.671, 13.105], [3.799, 0.522, 10.345], [4.472, 3.243, 11.897], [8.806, 5.579, 11.025], [3.381, 5.826, 12.602], [3.541, 6.37, 6.999], [8.438, 3.956, 7.33], [7.934, 0.083, 10.102], [2.795, 9.296, 5.677], [7.535, 2.909, 11.406], [5.598, 9.187, 6.257], [9.749, 10.035, 12.05], [0.24, 7.899, 5.81], [0.736, 9.665, 11.559], [7.743, 2.618, 21.732], [1.983, 9.269, 18.765], [0.12, 5.974, 19.539], [9.436, 9.518, 14.858], [7.742, 9.619, 21.733], [3.904, 0.865, 22.229], [6.658, 4.531, 19.135], [1.239, 6.114, 23.324], [7.787, 0.867, 23.689], [10.271, 6.116, 21.93], [10.27, 2.615, 21.932], [5.657, 2.606, 19.67], [2.534, 4.364, 23.7], [1.239, 2.614, 23.325], [10.365, 4.722, 15.734], [3.274, 7.427, 16.14], [4.274, 0.809, 20.129], [7.786, 4.366, 23.688], [6.494, 2.613, 23.319], [9.85, 7.883, 20.106], [9.156, 4.365, 22.217], [0.319, 2.66, 19.627], [3.082, 4.27, 18.345], [5.704, 9.659, 19.73], [0.093, 0.864, 23.745], [9.562, 4.321, 20.103], [4.255, 7.841, 20.093], [5.347, 0.863, 23.75], [6.728, 0.968, 19.863], [2.359, 4.384, 16.445], [1.24, 9.613, 23.325], [0.092, 4.365, 23.746], [2.493, 6.118, 21.743], [4.316, 4.318, 20.177], [0.664, 3.003, 16.385], [4.271, 2.562, 18.233], [3.006, 0.751, 18.417], [10.269, 9.614, 21.934], [8.116, 0.261, 16.343], [9.476, 0.958, 20.089], [5.017, 9.614, 21.937], [6.493, 6.113, 23.318], [2.534, 0.867, 23.702], [5.346, 7.863, 23.75], [3.32, 7.886, 18.178], [9.157, 0.864, 22.217], [8.168, 8.3, 16.439], [2.492, 2.619, 21.742], [7.744, 6.118, 21.732], [5.536, 6.086, 19.813], [1.502, 0.977, 19.849], [2.534, 7.866, 23.699], [3.906, 7.864, 22.228], [7.186, 9.694, 18.434], [8.443, 8.136, 18.424], [5.346, 4.364, 23.75], [7.786, 7.866, 23.687], [4.472, 9.621, 18.149], [0.392, 9.802, 19.825], [8.235, 0.933, 18.223], [0.092, 7.863, 23.747], [5.017, 2.614, 21.937], [9.417, 6.358, 18.013], [6.494, 9.613, 23.319], [9.157, 7.864, 22.217], [7.063, 2.632, 18.009], [2.587, 0.403, 16.514], [1.672, 6.573, 18.235], [5.018, 6.113, 21.936], [3.904, 4.364, 22.229], [2.492, 9.62, 21.743], [1.497, 4.406, 19.598], [7.574, 6.491, 14.249], [3.486, 6.766, 13.922], [0.057, 7.457, 15.245], [0.867, 1.421, 15.253], [8.73, 6.066, 15.846], [6.8, 7.593, 19.55], [7.485, 4.732, 16.85], [1.796, 2.547, 18.036], [7.165, 4.03, 17.891], [5.46, 7.039, 15.304], [9.741, 9.737, 18.237], [4.208, 4.474, 12.926], [4.126, 7.099, 15.102], [4.333, 6.006, 18.227], [1.465, 6.203, 15.996], [6.378, 7.047, 14.237], [0.094, 8.824, 15.062], [8.509, 9.554, 15.873], [9.826, 2.411, 17.847], [1.568, 0.288, 15.621]]}, "run_times": ["melt and quench of 2 cells with the learned potential PET-MAD, 64 runs (164 atoms): 2,029 to 5,369 s each on 4 vCPUs (AMD EPYC, Intel Xeon).", "r²SCAN relaxation, 127 runs (164 atoms): 110 to 740 s each on 16 vCPUs (AMD EPYC, Intel Xeon).", "HSE06 single point, 4 runs (164 atoms): 589 to 679 s each on 16 vCPUs (AMD EPYC)."]}